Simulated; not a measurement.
{"formula": "TiNbN2", "space_group": "P4/mmm", "property": "core-level shift in X-ray photoemission", "of": {"line": "N 1s", "reference": "TiN, in space group 225"}, "method": {"name": "r²SCAN without spin–orbit coupling, with a core electron lifted to the Fermi level on one atom in a supercell of 64 atoms, and the valence electrons relaxed (ΔSCF). Our own script subtracts the reference crystal's result", "program": "VASP 6.6.1", "known_error": "In our tests on 43 lines of metals it missed the measured shifts by 0.3 eV on average, and Pd's and Pt's in intermetallics were about 0.6 too high."}, "notes": ["The sites of N are numbered as the structure lists them, and a value without a site is the mean over its atoms.", "A positive shift is a higher binding energy than the reference's. The initial-state part is from the level's depth in the ground state, and the screening part is positive where the hole is screened less well than in the reference. Satellites, vibrations and surfaces are left out.", "The level's depth is from the crystal's own cell, and the screening part from two runs of the supercell with the same settings, with the hole and without. There the hole's atom is a species of its own, and the others may have softer PAW files.", "The reference was calculated at its measured structure."], "caution": "The crystal's structure or ground state is in some doubt; see the notes after the results.", "structure": {"cell": {"a": 3.066, "c": 4.324}, "sites": [["Ti", "1a", 0, 0, 0], ["Nb", "1d", 0.5, 0.5, 0.5], ["N", "1b", 0, 0, 0.5], ["N", "1c", 0.5, 0.5, 0]], "relaxed_in": "r²SCAN", "starting_structure": "an ordered model of a disordered alloy, made by putting other elements into a structure from the Materials Project or the Crystallography Open Database and relaxing it with the learned potential PET-OMat"}, "values": {"binding_energy_from_the_fermi_level_eV": 397.55, "binding_energy_shift_eV": 0.38, "initial_state_part_eV": 0.46, "screening_part_eV": -0.08, "binding_energy_from_the_fermi_level_by_site_eV": {"N1": 397.68, "N2": 397.42}, "binding_energy_shift_by_site_eV": {"N1": 0.51, "N2": 0.25}, "initial_state_part_by_site_eV": {"N1": 0.57, "N2": 0.34}, "screening_part_by_site_eV": {"N1": -0.06, "N2": -0.1}, "counted_from": "the Fermi level", "reference_counted_from": "the Fermi level"}, "ground_state": {"method": "r²SCAN", "program": "our DFT code", "energy_above_hull_meV_per_atom": 119, "magnetic_order": "none"}, "notes_on_the_results": {"notes": ["The remaining notes are on the crystal's structure and ground state.", "Another structure of this formula, one from the Materials Project in space group R-3m, lies 20 meV per atom below the crystal."]}, "run_times": {"this_property": ["VASP, r²SCAN ground state with its core levels, 2 runs: 46 s (2 atoms, 22×22×22 k-mesh) and 2.1 min (4 atoms, 4,950 k-points) on 16 vCPUs (AMD EPYC).", "VASP, r²SCAN ΔSCF core-level binding energy from a ground state and a core-hole run, 3 runs: from 6.1 min (54 atoms, 4×4×4 k-mesh) to 13 min (64 atoms, 32 k-points) on 16 vCPUs, summing to 29 min.", "Together these used 8.5 vCPU-hours.", "Its runs, timed or not, include those on its reference."]}}